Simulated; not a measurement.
{"formula": "TiPd6Au2", "space_group": "C2/m", "property": "Mössbauer parameters", "of": {"nucleus": "197Au"}, "method": {"name": "r²SCAN", "program": "dft", "known_error": "Those of linear gold(I) were 11 to 38% too small, and those of square-planar gold(III) up to 1.9 mm/s off, most of all where the measured one is near zero."}, "notes": ["Spin–orbit coupling is left out, which can move the gradients at and beside Au. In our tests it moved some heavy elements' by next to nothing, and Bi's in Bi₂Se₃ by over half.", "The line was fitted to shifts from −1.47 to +2.45 mm/s, so one outside that range may be further off."], "caution": "The crystal's structure or ground state is in some doubt; see the notes after the results.", "structure": {"cell": {"a": 8.786, "b": 4.006, "c": 8.288, "beta": 107.99}, "sites": [["Ti", "2a", 0, 0, 0], ["Pd", "4i", 0.0018, 0, 0.3248], ["Pd", "4i", 0.3354, 0, 0.1083], ["Pd", "4i", 0.3367, 0, 0.4455], ["Au", "4i", 0.3314, 0, 0.7774]], "relaxed_in": "r²SCAN", "starting_structure": "a calculated one from the Alexandria database"}, "values": {"sites": {"Au": {"isomer_shift_mm_per_s": null, "quadrupole_splitting_mm_per_s": -1.08, "Vzz_1e21_V_per_m2": -10.2, "asymmetry": 0.04, "Vzz_axis": "at 38° to its shortest bond (to Pd)"}}}, "ground_state": {"method": "r²SCAN", "program": "dft", "energy_above_hull_meV_per_atom": 23, "magnetic_order": "none"}, "notes_on_the_results": {"notes": ["The parameters are for atoms at rest. Velocities are for the γ ray of 77.3 keV. The splitting has the sign of eQVzz, for the ground level's tabulated quadrupole moment Q of +547 mb (Stone, IAEA, INDC(NDS)-0833, 2021).", "At Au the isomer shift comes out as +2.55 mm/s.", "By Löwdin's projections in the DFT code, Au's d orbitals hold 9.65 electrons, and dxy + dx²−y² − (dxz + dyz)/2 − dz² is −0.03, with z along the axis of Vzz. These counts move charge from anions to cations, so they compare only between sites with like neighbours, and to about 0.03 electron. A positive imbalance makes Vzz more positive, but uneven p orbitals, which aren't counted, often outweigh it.", "The isomer shift is against a source in Pt, from the density at the nucleus by a straight line that is fitted to the measured shifts of 12 sites. It misses those by nearly a fifth of their range, so the shift isn't given as a value.", "The remaining notes are on the crystal's structure and ground state.", "Another structure of this formula, one built by analogy with a form of ZrPd₆Au₂, in space group P4_2/mnm, lies 23 meV per atom below the crystal."]}, "run_times": {"this_property": ["r²SCAN single point with electric field gradients (9 atoms, 2,800 k-points): 56 s on 16 vCPUs (Intel Xeon).", "r²SCAN single point with electric field gradients on a coarser k-mesh as a check (9 atoms, 1,512 k-points): 67 s on 16 vCPUs (Intel Xeon).", "r²SCAN single point (9 atoms, 675 k-points): 28 s on 16 vCPUs (Intel Xeon).", "Together these used 40 vCPU-minutes."]}}